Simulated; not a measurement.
{"formula": "Mo2CrSi6", "space_group": "C222", "property": "Bader charges", "method": {"name": "r²SCAN, with Bader's analysis of the density", "program": "our DFT code", "known_error": "In our tests on over 100 crystals, our DFT code's and VASP's mean charges of an element differed by 0.01 e in the median, and by about 0.3 e at most, in perchlorates, where our DFT code's match a calculation with all the electrons."}, "notes": ["Sites are numbered by element in the order of the structure's list, and are given only where an element's atoms differ by 0.05 e or more.", "A Bader charge is not an oxidation state: in a salt it's usually smaller, and in an alloy it also counts how the atoms share the space.", "Our own script averages the atoms' charges, and gives any maximum of the density on a bond between two like atoms of a non-metal or metalloid to those atoms.", "The remaining notes are on the crystal's structure and ground state.", "r²SCAN puts the magnetic metals Cr, Fe and Co too low in energy beside many of their compounds, so one that has been made can seem unstable, most of all where that element is among its competing phases.", "In an intermetallic compound, boride, carbide or silicide of a transition metal, the gap in r²SCAN can be too wide as well as too narrow."], "values": {"mean_charges_e": {"Mo": 0.14, "Cr": 0.51, "Si": -0.13}, "charges_of_unlike_sites_e": {"Si1": -0.17, "Si2": -0.11}, "mean_basin_volumes_Å3": {"Mo": 14.1, "Cr": 10.2, "Si": 12.8}}, "structure": {"cell": {"a": 4.505, "b": 7.878, "c": 6.486}, "sites": [["Mo", "4k", 0.25, 0.25, 0.6684], ["Cr", "2a", 0, 0, 0], ["Si", "4g", 0, 0.3383, 0], ["Si", "8l", 0.2497, 0.0807, 0.3275]], "relaxed_in": "r²SCAN", "starting_structure": "a calculated one from the Alexandria database"}, "ground_state": {"method": "r²SCAN", "program": "our DFT code", "energy_above_hull_meV_per_atom": 49, "magnetic_order": "none"}, "run_times": {"this_property": ["Our DFT code, r²SCAN single point with Bader charges (9 atoms, 320 k-points): 27 s on 4 vCPUs (AMD EPYC)."]}}